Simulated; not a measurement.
{"formula": "Tl2Pt(CN)4", "space_group": "P2_1/c", "property": "effective masses", "method": {"name": "r²SCAN without spin–orbit coupling or phonons, as the bare bands' conductivity masses, averaged over each edge's carriers at 300 K", "program": "The DFT code and BoltzTraP2 26.3.1", "known_error": "Without spin–orbit coupling, masses in compounds of Tl, Pb, Bi, Po or At can be far off, and in our tests on two lead chalcogenides were about four times the measured ones or more."}, "notes": ["A carrier's mass is the harmonic mean over directions.", "The distance to the next band is the least at one k-point, among the states within 0.1 eV of the edge.", "Spin–orbit coupling on its heavy atoms can change the masses markedly.", "Coordinates of k are in the reciprocal axes of the conventional cell.", "The remaining notes are on the crystal's structure and ground state.", "The gap in r²SCAN is typically 20 to 30% too narrow, by our tests.", "With spin–orbit coupling a gap in r²SCAN is usually too narrow, so it needn't be nearer the real one than the gap without."], "structure": {"cell": {"a": 6.394, "b": 7.329, "c": 9.937, "beta": 112.23}, "sites": [["Tl", "4e", 0.3088, 0.1482, 0.5801], ["Pt", "2a", 0, 0, 0], ["C", "4e", 0.005, 0.4997, 0.7009], ["C", "4e", 0.2674, 0.663, 0.5636], ["N", "4e", 0.0084, 0.0005, 0.3187], ["N", "4e", 0.4238, 0.7405, 0.1029]], "relaxed_in": "r²SCAN", "starting_structure": "a measured one from the Crystallography Open Database"}, "values": {"electron_mass_mₑ": 0.76, "electron_masses_by_direction_mₑ": {"along b": 0.34, "at 2° from a": 1.0, "at 2° from the normal to the ab plane": 22}, "electron_density_of_states_mass_mₑ": 2.8, "effective_density_of_conduction_states_at_300_K_per_cm3": 1.2e+20, "conduction_bottom_at": "zone-boundary point k = (0, 0.5, 0.5)", "distance_to_the_next_conduction_band_eV": 0.0, "hole_mass_mₑ": 2.9, "hole_masses_by_direction_mₑ": {"along b": 1.6, "along a": 4.0, "normal to the ab plane": 7.0}, "hole_density_of_states_mass_mₑ": 5.3, "effective_density_of_valence_states_at_300_K_per_cm3": 3e+20, "valence_top_at": "near k = (0.17, 0, 0.39)", "distance_to_the_next_valence_band_eV": 0.0}, "ground_state": {"method": "r²SCAN", "program": "dft", "energy_above_hull_meV_per_atom": 175, "magnetic_order": "none"}, "notes_on_the_results": {"notes": ["Two bands meet at the conduction bottom, to within 5 meV."]}, "run_times": {"this_property": ["r²SCAN single point with band energies, 6 runs (22 atoms, 24 k-points): from 9 s (bands at 48 k-points) to 35 s (bands at 320 k-points) on 16 vCPUs (AMD EPYC), summing to 2.2 min.", "r²SCAN single point with band energies (22 atoms, 24 k-points, bands at 2 k-points): 12 s on 4 vCPUs (AMD EPYC).", "BoltzTraP2, band interpolation and Boltzmann transport (22 atoms, 4 bands, 812 irreducible k-points): 33 s on 4 vCPUs (AMD EPYC).", "Together these used 38 vCPU-minutes."]}}